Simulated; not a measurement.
{"formula": "La2PdPt4Ga3", "space_group": "P-4m2", "property": "plasma frequency and Fermi velocity", "method": {"name": "r²SCAN", "program": "The DFT code and BoltzTraP2 26.3.1", "known_error": "In our tests on 28 metals, its plasma frequencies missed the measured ones by 13% in the median and were mostly too high, most of all in the magnets Fe and FeSn, at 1.7 and 2.6 times the measured."}, "notes": ["BoltzTraP2 interpolated the bands from 270 irreducible k-points. The sums over the Fermi surface are at 300 K, without spin–orbit coupling. The plasma frequency is Drude's, unscreened. All electrons are taken to have one mean free path λ, which isn't calculated. Correlations that make electrons heavier are left out."], "values": {"plasma_frequency_eV": 3.55, "rms_fermi_velocity_1e5_m_per_s": 4.98, "resistivity_times_mean_free_path_1e-16_ohm_m2": 20.4, "lowest_plasma_frequency_eV": 3.0, "highest_plasma_frequency_eV": 3.8, "resistivity_times_mean_free_path_along_best_axis_1e-16_ohm_m2": 17.4, "resistivity_times_mean_free_path_along_worst_axis_1e-16_ohm_m2": 31.1}, "structure": {"cell": {"a": 4.144, "c": 11.303}, "sites": [["La", "2g", 0, 0.5, 0.242], ["Pd", "1a", 0, 0, 0], ["Pt", "1c", 0.5, 0.5, 0.5], ["Pt", "1d", 0, 0, 0.5], ["Pt", "2g", 0, 0.5, 0.8477], ["Ga", "1b", 0.5, 0.5, 0], ["Ga", "2g", 0, 0.5, 0.6272]], "relaxed_in": "r²SCAN", "starting_structure": "a calculated one from the Alexandria database"}, "ground_state": {"method": "r²SCAN", "program": "dft", "energy_above_hull_meV_per_atom": 37, "magnetic_order": "none"}, "notes_on_the_results": {"notes": ["The plasma frequency is 3.80 eV in the ab plane and 3.00 along c, with a root mean square of 3.55. On their own k-mesh, these sums have 0.38 states per eV and atom at the Fermi level.", "The resistivity times λ is 17.4 × 10⁻¹⁶ Ω m² in the ab plane and 31.1 along c, with a harmonic mean of 20.4."]}, "run_times": {"this_property": ["r²SCAN single point with band energies (10 atoms, 256 k-points, bands at 50 k-points): 32 s on 4 vCPUs (AMD EPYC).", "r²SCAN single point with band energies, 4 runs (10 atoms, 256 k-points): from 20 s (bands at 105 k-points) to 38 s (bands at 320 k-points) on 16 vCPUs (AMD EPYC), summing to 2.0 min.", "BoltzTraP2, band interpolation and Boltzmann transport, 3 runs (10 atoms, 8 bands): from 5 s (50 irreducible k-points) to 5 s (270 irreducible k-points) on 4 vCPUs (AMD EPYC), summing to 15 s.", "Together these used 35 vCPU-minutes."]}}